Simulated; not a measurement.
{"formula": "PbMoO4", "space_group": "I4_1/a", "property": "relaxed structure and ground state", "method": {"name": "AM05", "program": "VASP 6.6.1", "in_general": "The crystal is relaxed with density functional theory in VASP, a plane-wave PAW code, using AM05, a GGA functional, with spin. DFT starts from a learned potential's guess (PET-MAD or PET-OMat) where that lies near the starting structure, and from the starting structure too where the guess goes far. A few collinear magnetic orders are tried wherever a moment survives, and the relaxation keeps the starting symmetry unless such an order lowers it. All this is at 0 K, for perfectly ordered crystals, without zero-point energy, spin–orbit coupling, a Hubbard U or long-range dispersion forces. VASP gives the energies, forces and stresses, and our own optimiser moves the atoms and the cell, with the stress corrected for the finite cutoff.", "caveats": ["Spin–orbit coupling, which is left out, may narrow this gap. In our tests on 186 insulators with lead, pooled over methods from PBE and r²SCAN to hybrids and G₀W₀, it took 0.3 eV off the gap in the median, and up to 1.4."]}, "structure": {"origin_choice": 2, "cell": {"a": 5.452, "c": 12.1}, "sites": [["Pb", "4a", 0, 0.25, 0.125], ["Mo", "4b", 0, 0.25, 0.625], ["O", "16f", 0.1377, 0.0158, 0.706]], "relaxed_in": "AM05", "starting_structure": "a measured one from the Crystallography Open Database", "before_relaxation": {"space_group": "I4_1/a", "origin_choice": 2, "cell": {"a": 5.431, "c": 12.106}, "sites": [["Pb", "4a", 0, 0.25, 0.125], ["Mo", "4b", 0, 0.25, 0.625], ["O", "16f", 0.1366, 0.0148, 0.7061]]}}, "values": {"volume_Å3_per_atom": 14.99, "density_g_per_cm3": 6.78, "band_gap_eV": 2.71, "least_direct_gap_eV": 2.84, "magnetic_order": "none"}, "measured": ["Measured at an unlisted temperature: a = 5.431 Å and c = 12.106 Å (Leciejewicz, Zeitschrift für Kristallographie 121, 158, 1965; COD 9008105). The relaxed volume is 0.7% larger. In the measured cell, the relaxed fractional coordinates put every atom within 0.01 Å of its measured place."], "notes_on_the_results": {"notes": ["Relaxed PbMoO₄: space group I4_1/a, 12 atoms in the primitive cell, 14.99 Å³ per atom, 6.78 g/cm³", "Neighbours: Pb has 8 O (4 at 2.62 and 4 at 2.64 Å) [PbO₈ triangular dodecahedron]. Mo has 4 O at 1.78 Å [MoO₄ tetrahedron]. O has 1 Mo at 1.78 Å and 2 Pb at 2.62 and 2.64 Å. The shortest Pb–Mo distance is 3.86 Å.", "Elemental O couldn't be calculated in AM05, so there is no formation energy.", "Magnetism: no moments survive from a start with parallel spins.", "Band gap (AM05): 2.71 eV, indirect, from a point near k = (0.33, 0.41, 0) to a point near k = (0.47, 0.03, 0.08). The least direct gap is 2.84 eV, at a point near k = (0.47, 0.02, 0). Spin–orbit coupling, which is left out, may narrow this gap. In our tests on 186 insulators with lead, pooled over methods from PBE and r²SCAN to hybrids and G₀W₀, it took 0.3 eV off the gap in the median, and up to 1.4. Here k is in the reciprocal axes of the conventional cell."]}, "run_times": {"this_calculation": ["VASP, AM05 single point (12 atoms, 32 k-points, spin-polarised, light settings): 51 s on 16 vCPUs (AMD EPYC).", "The learned potential PET-OMat, finite-difference Hessian to precondition DFT's relaxation, 2 runs (12 atoms): 9 to 10 s each on 4 vCPUs (AMD EPYC).", "VASP, AM05 relaxation, 2 runs (12 atoms): 1.8 min (32 k-points, 4 steps) and 2.7 min (128 k-points, 3 steps) on 16 vCPUs (AMD EPYC).", "VASP, AM05 single point with band energies (12 atoms, 75 k-points, bands at 93 k-points): 2.3 min on 16 vCPUs (AMD EPYC).", "Together these used 2.0 vCPU-hours."]}}